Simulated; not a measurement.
{"series": "A molecule breaks one of a surface atom's bonds (the etchant: HF; the proton's relay: HF; the surface: β-Si₃N₄(0001) with 6.0 OH and 6.0 NH per nm²; the site: 1; the atom's end groups at first: F; the kind of bond: one to the solid; the earlier steps' gas: HF)", "what_changes": "the number of earlier steps on that atom, and where an atom has unlike bonds the one that breaks", "about": "These values are gathered from the members' own records, and the series may have further members that aren't given here. A pair of members is compared in the methods that have both. The methods disagree on it if two put it in opposite orders, each by more than any stated margin, and it's otherwise too close to tell if one is within that margin. Signs are counted likewise. A percentage is null where the mean size is within the margin. Agreement between methods doesn't show that they're right.", "quantities": [{"quantity": "the barrier from the lowest earlier minimum on the surface to the saddle, in eV"}, {"quantity": "the largest rise on the whole way from the reactants to the products, any desorption included, in eV"}, {"quantity": "the saddle's energy from the gas, in eV"}, {"quantity": "the adsorption energy, in eV", "methods_and_checks": ["Plane-wave PAW DFT on slabs in VASP 6.6.1, with no zero-point terms. A learned potential proposed the structures, r²SCAN+rVV10 converged them, and any other method is a single point on those. Where 17 saddles from the same search were set against experiments, mostly for small molecules on silicon and metals, r²SCAN+rVV10's energy from the gas was off by 0.38 eV on average (70% of their mean size), and too low in 16. Against seven measured activation energies of eliminations from silanes, halodisilanes and germanes in the gas, r²SCAN+rVV10 with zero-point terms was off by 0.18 eV on average (8%), and missed our mark on the changes between like reactions (0.28 eV off, or about 100% of their mean size). On those molecules ωB97M-V (7%) and CCSD(T) (5%) met our marks. The highest step of one atom's removal didn't predict the measured activation energies of eight whole etches of Si and SiO₂, and missed our mark. Three of those, all by halogens or their atoms, had a stage for which no path to a stable product was found, and the other five were off by 0.8 eV on average (about 80%). These checks, and any counts of repeated searches, are from calculations in our DFT code, another code. The quickest 26 of 28 steps that were searched afresh in both codes had the same sort of outcome, though in one a search found only a part of the path. Their r²SCAN+rVV10 barriers and other energies differed by a mean 0.018 eV (under 2%), and by at most 0.05 eV but for two reaction energies (0.13 and 0.28 eV), whose searches probably found different products. The other 2 weren't compared. RPBE has no dispersion term, so can put a state that dispersion binds, as it does a large adsorbed molecule, far too high. The methods' agreement is therefore also counted without it. A value “on a cluster” is a hybrid's on the slab, corrected to the named method on a cluster that is cut from it, and so isn't independent of that hybrid's."], "agreement": {"margin": 0.03, "all methods but CCSD(T) on a cluster and RPBE and ωB97M-V on a cluster": {"on_each_pair's_order": {"agree": 3, "disagree": 0, "too_close_to_tell": 3}}, "all methods": {"on_each_pair's_order": {"agree": 3, "disagree": 2, "too_close_to_tell": 1}}, "HSE06-D3(BJ) against r²SCAN+rVV10": {"on_each_pair's_order": {"agree": 3, "disagree": 0, "too_close_to_tell": 3}, "mean_difference": 0.157, "mean_absolute_difference_as_percent_of_the_mean_size": 12.7}, "rev-vdW-DF2 against r²SCAN+rVV10": {"on_each_pair's_order": {"agree": 3, "disagree": 0, "too_close_to_tell": 3}, "mean_difference": 0.122, "mean_absolute_difference_as_percent_of_the_mean_size": 9.9}, "RPBE against r²SCAN+rVV10": {"on_each_pair's_order": {"agree": 3, "disagree": 2, "too_close_to_tell": 1}, "mean_difference": 0.69, "mean_absolute_difference_as_percent_of_the_mean_size": 55.6}, "ωB97M-V on a cluster against r²SCAN+rVV10": {"on_each_pair's_order": {"agree": 4, "disagree": 0, "too_close_to_tell": 2}, "mean_difference": 0.182, "mean_absolute_difference_as_percent_of_the_mean_size": 14.7}, "CCSD(T) on a cluster against r²SCAN+rVV10": {"on_each_pair's_order": {"agree": 1, "disagree": 0, "too_close_to_tell": 2}, "mean_difference": 0.243, "mean_absolute_difference_as_percent_of_the_mean_size": 20.3}}}, {"quantity": "the reaction energy, in eV", "methods_and_checks": ["Plane-wave PAW DFT on slabs in VASP 6.6.1, with no zero-point terms. A learned potential proposed the structures, r²SCAN+rVV10 converged them, and any other method is a single point on those. Where 17 saddles from the same search were set against experiments, mostly for small molecules on silicon and metals, r²SCAN+rVV10's energy from the gas was off by 0.38 eV on average (70% of their mean size), and too low in 16. Against seven measured activation energies of eliminations from silanes, halodisilanes and germanes in the gas, r²SCAN+rVV10 with zero-point terms was off by 0.18 eV on average (8%), and missed our mark on the changes between like reactions (0.28 eV off, or about 100% of their mean size). On those molecules ωB97M-V (7%) and CCSD(T) (5%) met our marks. The highest step of one atom's removal didn't predict the measured activation energies of eight whole etches of Si and SiO₂, and missed our mark. Three of those, all by halogens or their atoms, had a stage for which no path to a stable product was found, and the other five were off by 0.8 eV on average (about 80%). These checks, and any counts of repeated searches, are from calculations in our DFT code, another code. The quickest 26 of 28 steps that were searched afresh in both codes had the same sort of outcome, though in one a search found only a part of the path. Their r²SCAN+rVV10 barriers and other energies differed by a mean 0.018 eV (under 2%), and by at most 0.05 eV but for two reaction energies (0.13 and 0.28 eV), whose searches probably found different products. The other 2 weren't compared. RPBE has no dispersion term, so can put a state that dispersion binds, as it does a large adsorbed molecule, far too high. The methods' agreement is therefore also counted without it. A value “on a cluster” is a hybrid's on the slab, corrected to the named method on a cluster that is cut from it, and so isn't independent of that hybrid's."], "agreement": {"margin": 0.03, "all methods but RPBE and CCSD(T) on a cluster and ωB97M-V on a cluster": {"on_each_pair's_order": {"agree": 6, "disagree": 0}}, "all methods": {"on_each_pair's_order": {"agree": 6, "disagree": 0}}, "HSE06-D3(BJ) against r²SCAN+rVV10": {"on_each_pair's_order": {"agree": 6, "disagree": 0}, "mean_difference": 0.162, "mean_absolute_difference_as_percent_of_the_mean_size": 21.7}, "rev-vdW-DF2 against r²SCAN+rVV10": {"on_each_pair's_order": {"agree": 6, "disagree": 0}, "mean_difference": 0.117, "mean_absolute_difference_as_percent_of_the_mean_size": 15.7}, "RPBE against r²SCAN+rVV10": {"on_each_pair's_order": {"agree": 6, "disagree": 0}, "mean_difference": 0.155, "mean_absolute_difference_as_percent_of_the_mean_size": 49.3}, "CCSD(T) on a cluster against r²SCAN+rVV10": {"on_each_pair's_order": {"agree": 1, "disagree": 0}, "mean_difference": 0.095, "mean_absolute_difference_as_percent_of_the_mean_size": 20.9}, "ωB97M-V on a cluster against r²SCAN+rVV10": {"on_each_pair's_order": {"agree": 1, "disagree": 0}, "mean_difference": 0.085, "mean_absolute_difference_as_percent_of_the_mean_size": 18.7}}}]}